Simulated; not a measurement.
{"formula": "AgPdPt2O6", "space_group": "Cmmm", "property": "magnetocrystalline anisotropy and orbital moments", "method": {"name": "r²SCAN with spin–orbit coupling, by second variation with a local stand-in for r²SCAN's exchange–correlation kernel in the spins' response", "program": "dft", "known_error": "On 20 ferromagnetic metals in our tests, given their measured structures and orders, it had the measured easy direction for 15 and the anisotropy constant within a factor of two for 10, but another order can reverse its sign."}, "notes": ["These values belong to the calculated collinear order, which may well not be the real one, and another order would have others.", "The finest k-mesh has 2,880 points, with 74 empty bands and a smearing of 0.1 eV.", "An element's sites are numbered as they come in the structure.", "The remaining notes are on the crystal's structure and ground state.", "Without a U, r²SCAN can turn an insulating oxide or halide with moments into a metal.", "r²SCAN can give a metal moments that are too large, or that the real one lacks, and can choose the wrong order."], "caution": "The crystal's structure or ground state is in some doubt; see the notes after the results.", "values": {"anisotropy_constant_MJ_per_m3": null}, "structure": {"cell": {"a": 7.227, "b": 10.328, "c": 3.122}, "sites": [["Ag", "2a", 0, 0, 0], ["Pd", "2b", 0.5, 0, 0], ["Pt", "4f", 0.25, 0.25, 0.5], ["O", "4j", 0, 0.1638, 0.5], ["O", "8p", 0.2022, 0.369, 0]], "relaxed_in": "r²SCAN", "starting_structure": "a calculated one from the Open Quantum Materials Database"}, "ground_state": {"method": "r²SCAN", "program": "dft", "energy_above_hull_meV_per_atom": 0, "magnetic_order": "ferromagnetic", "kind_of_order_is_decided_in_this_method": false}, "notes_on_the_results": {"notes": ["None of the figures below is given as a value, since it is an oxide or a halide that comes out as a metal, which is often false and then spoils the anisotropy.", "Spin–orbit coupling is added to the collinear state by second variation. In r²SCAN the spin moments within atomic spheres are Ag 0.26, Pt 0.03, O1 0.17 μB. The net spin moment gives μ₀M = 0.07 T.", "The easiest direction comes out as a. Spins along b cost 0.0052 meV per magnetic atom more, and along c, the hardest, 0.0458. The barrier between the first two is K = 0.0071 MJ/m³, to within about 0.0106 from the k-points and their smearing.", "Orbital moments within atomic spheres, in second variation, with the spins along a and then along b, and positive where parallel to the atom's spin: Ag 0.069 and 0.021; Pd 0.009 and 0.005; Pt 0.015 and −0.004; O1 0.004 and 0.007 μB.", "The remaining notes are on the crystal's structure and ground state.", "The magnetic order is undecided, since the lowest states are too close to rank with confidence."]}, "run_times": {"this_property": ["r²SCAN single point with force-theorem magnetic anisotropy, 2 runs (10 atoms, 360 k-points, spin-polarised): 33 s and 84 s (2,880-point k-mesh for the non-self-consistent bands) on 16 vCPUs (AMD EPYC).", "pymatgen, Ewald sums of magnetic dipoles: 1 s on 4 vCPUs (AMD EPYC).", "Together these used 31 vCPU-minutes."]}}